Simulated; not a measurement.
{"formula": "Mg3Ag2", "space_group": "I4/mmm", "property": "plasma frequency and Fermi velocity", "method": {"name": "r²SCAN", "program": "The DFT code and BoltzTraP2 26.3.1", "known_error": "In our tests on 28 metals, its plasma frequencies missed the measured ones by 13% in the median and were mostly too high, most of all in the magnets Fe and FeSn, at 1.7 and 2.6 times the measured."}, "notes": ["BoltzTraP2 interpolated the bands from 218 irreducible k-points. The sums over the Fermi surface are at 300 K, without spin–orbit coupling. The plasma frequency is Drude's, unscreened. All electrons are taken to have one mean free path λ, which isn't calculated. Correlations that make electrons heavier are left out."], "values": {"plasma_frequency_eV": 7.67, "rms_fermi_velocity_1e5_m_per_s": 12.7, "resistivity_times_mean_free_path_1e-16_ohm_m2": 11.0, "lowest_plasma_frequency_eV": 7.65, "highest_plasma_frequency_eV": 7.7, "resistivity_times_mean_free_path_along_best_axis_1e-16_ohm_m2": 10.9, "resistivity_times_mean_free_path_along_worst_axis_1e-16_ohm_m2": 11.0}, "structure": {"cell": {"a": 3.358, "c": 16.7}, "sites": [["Mg", "2a", 0, 0, 0], ["Mg", "4e", 0, 0, 0.19], ["Ag", "4e", 0, 0, 0.4022]], "relaxed_in": "r²SCAN", "starting_structure": "a calculated one from the Alexandria database"}, "ground_state": {"method": "r²SCAN", "program": "dft", "energy_above_hull_meV_per_atom": 6, "magnetic_order": "none"}, "notes_on_the_results": {"notes": ["The plasma frequency is 7.65 eV in the ab plane and 7.70 along c, with a root mean square of 7.67. On their own k-mesh, these sums have 0.26 states per eV and atom at the Fermi level.", "The resistivity times λ is 11.0 × 10⁻¹⁶ Ω m² in the ab plane and 10.9 along c, with a harmonic mean of 11.0."]}, "run_times": {"this_property": ["r²SCAN single point with band energies, 3 runs (5 atoms, 576 k-points): from 8 s (bands at 87 k-points) to 20 s (bands at 320 k-points) on 4 vCPUs (AMD EPYC), summing to 39 s.", "BoltzTraP2, band interpolation and Boltzmann transport, 2 runs (5 atoms, 3 bands): 7 s (87 irreducible k-points) and 9 s (218 irreducible k-points) on 4 vCPUs (AMD EPYC).", "Together these used 3.7 vCPU-minutes."]}}